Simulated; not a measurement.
{"formula": "Na2S2", "space_group": "P6_3/mmc", "property": "relaxed structure and formation energy", "method": {"name": "r²SCAN", "program": "dft", "known_error": "On compounds other than oxides and halides in our tests, it missed measured formation enthalpies by 0.06 eV per atom and volumes by 1.6% on average. Its competing phases and elements may have used any of our builds. Put on one zero, their energies agreed within 0.13 meV per atom in nine of ten, but about one magnetic run in fifty ended in another state."}, "notes": ["A learned potential took the relaxation's first steps, and DFT finished it. No distortion of lower symmetry was looked for, except any that an order of spins or orbitals brings, so the crystal may be unstable against one.", "The hull is built from a list of measured and predicted phases of these elements, in the same method. Most of those were relaxed by a learned potential and then loosely by DFT, which in a few left the potential's cell as it was.", "A label such as Na1 counts that element's sites, in the structure's order.", "The formation energy is relative to bcc Na and orthorhombic S₈.", "The gap in r²SCAN is typically 20 to 30% too narrow, by our tests."], "values": {"formation_energy_eV_per_atom": -1.007, "energy_above_hull_meV_per_atom": 0, "cohesive_energy_eV_per_atom": 3.02, "band_gap_eV": 1.6, "gap_is_direct": true, "least_direct_gap_eV": 1.6, "density_g_per_cm3": 2.08, "volume_Å3_per_atom": 21.96, "magnetic_order": "none", "dimensions_of_bonding": 3, "is_polar": false, "nearest_neighbours_Å": {"S–S": 2.16, "Na–S": 2.79}, "neighbours": {"Na1": "6 S at 2.97 Å [NaS₆ octahedron, angles 83 to 97°]", "Na2": "6 S at 2.79 Å", "S": "1 S at 2.16 Å and 6 Na (3 at 2.79 and 3 at 2.97 Å)"}, "shortest_distances_of_other_pairs_Å": {"Na–Na": 3.62}, "lowest_mixture_of_other_formulas": [{"formula": "NaS2", "space_group": "I-42d", "share_of_atoms": 0.5, "formation_energy_eV_per_atom": -0.709, "structure_is_from": "the Materials Project"}, {"formula": "Na2S", "space_group": "Fm-3m", "share_of_atoms": 0.5, "formation_energy_eV_per_atom": -1.274, "structure_is_from": "the Materials Project"}], "energy_above_that_mixture_meV_per_atom": -15}, "measured": ["The measured highest Raman-active phonon that isn't an LO mode is 450 cm⁻¹, the S–S stretch, by Raman scattering, on a powder (Zhang, thesis, 2019).", "Measured: density 2.05 g/cm³ (β, Li2O2 type).", "Measured: formation enthalpy -398 kJ/mol (powder, 298.15 K, experimental value quoted from the National Bureau of Standards tables).", "Measured on NaS (R-3m): volume 26.23 Å³/atom (diffraction)."], "structure": {"cell": {"a": 4.457, "c": 10.214}, "sites": [["Na", "2a", 0, 0, 0], ["Na", "2c", "1/3", "2/3", 0.25], ["S", "4f", "1/3", "2/3", 0.6443]], "relaxed_in": "r²SCAN", "before_relaxation": {"source": "a calculated one from the Materials Project", "space_group": "P6_3/mmc", "cell": {"a": 4.452, "c": 10.176}, "sites": [["Na", "2a", 0, 0, 0], ["Na", "2c", "1/3", "2/3", 0.25], ["S", "4f", "1/3", "2/3", 0.6442]]}}, "notes_on_the_results": {"notes": ["Through its 6 S, each Na shares edges with 12 Na, and corners with 6 Na (Na–S–Na 173°).", "Another structure of this formula, one from the Materials Project in space group P-62m, lies 3 meV per atom above the crystal, which counts as a tie, and its volume is about 2% larger.", "The relaxed crystal is itself among the listed phases, one from the Materials Project, and the Materials Project or the COD lists a sample in its space group.", "No moments survive from a start with parallel spins.", "The band gap is direct, at Γ."]}, "run_times": {"relaxation_and_ground_state": ["r²SCAN single point, 2 runs (8 atoms): 4 s (75 k-points, spin-polarised) and 14 s (324 k-points) on 4 vCPUs.", "r²SCAN relaxation (8 atoms, 75 k-points, 5 steps): 14 s on 4 vCPUs (Intel Xeon).", "r²SCAN single point with band energies, 2 runs (8 atoms, 75 k-points): 8 s (bands at 3 k-points) and 15 s (bands at 45 k-points) on 4 vCPUs (Intel Xeon).", "Together these used 3.7 vCPU-minutes."]}}